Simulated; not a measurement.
{"molecule": "BH3(NH3)", "what": "How amminetrihydridoboron ionises, takes up an electron and breaks into ions, in the gas", "formula": "H6BN", "ligands": {"NH3": "ammine"}, "about": "Each species is calculated as one molecule in vacuum, in its lowest form found. Molecules are chosen to fill series, and some have never been made.", "series": ["The ions of MH3(NH3), in the gas", "The ions of B(NH3)X3, in the gas", "The ions of BH3L (L neutral), in the gas", "The ions of BHₙ(NH3), in the gas", "Ions by the loss of H from MH3(NH3), in the gas", "Ions by the loss of X from B(NH3)X3, in the gas", "Ions by the loss of H from BH3L (L neutral), in the gas", "Ions by the loss of H from BHₙ(NH3), in the gas", "Ions by the loss of NH3 from MH3(NH3), in the gas", "Ions by the loss of NH3 from B(NH3)X3, in the gas", "Ions by the loss of L from BH3L (L neutral), in the gas", "Ions by the loss of NH3 from BHₙ(NH3), in the gas"], "method": {"program": "PySCF 2.15.1, with density fitting. Our own code converges most of its orbitals, by direct minimisation, moves the atoms, and does some of its sums in a faster order.", "structures": "Relaxed in ωB97X-D3(BJ) and def2-TZVP (def2-SVP on C and H past 12 atoms), with core potentials beyond Kr, and with diffuse s and p functions for an anion. Differences of its forces gave the harmonic vibrations. Hirshfeld's charges and spins rest on spherical, spin-restricted Hartree–Fock atoms in their ground configurations, with fractional fillings.", "search": "A neutral's shapes, conformers and spins were searched with the learned potential OrbMol-v2, and then with DFT. Each ion was relaxed in its likely spins, first in def2-SVP, from the neutral's structure, from forms that the potential proposed and, with up to 8 atoms, from stretched and bent ones. It's the lowest form that any start reached, even if its bonds changed. Other isomers weren't searched for, and may lie lower.", "energies": "Differences of single points on those structures, with all electrons and scalar relativity (X2C), in x2c-TZVPPall with diffuse s, p and d functions (on H, x2c-TZVPall with a diffuse s). Each electronic state is the lowest found in ωB97X-D3(BJ), and the other methods start from it. Open shells are unrestricted, and so is a singlet where that was found to lower it. The main method is ωB97M-V, whose VV10 term is added after convergence, and B2GP-PLYP is a double hybrid. Each species has the spin that is lowest in ωB97M-V, unless all three other functionals put another lower. PBE0, and r²SCAN more so, tend to spread a hole or an extra electron too widely, which makes such ions too stable. An anion counts only if it holds its electron, in ωB97M-V and at its own structure, since the energy of one that doesn't depends on the basis.", "CCSD(T)": "On BHandHLYP's determinant of the same state, in x2c-QZVPPall with diffuse s to f functions (on H, x2c-TZVPPall with diffuse s and p). The empty orbitals are cut to the natural ones with fillings over about 10⁻⁴, and MP2 adds the rest. The valence is correlated, with the outer core of groups 1 to 12 and the filled d shell of groups 13 and 14. It isn't extrapolated to a complete basis.", "shared_terms": "Every method's value includes the same spin–orbit shift, from two-component X2C with Boettger's screening, in a split-valence basis, with 30% exact and 70% non-collinear Slater exchange, whose spin part is scaled where a transition metal's spin would otherwise change. In tests that scaling itself lowered a state by up to 0.14 eV (2% of an ionisation energy), and which states had it isn't recorded. The shift can also miss much of a degenerate level's lowering, which matters most in small radicals of heavy metals. Adiabatic values and thresholds are for 0 K, with the same unscaled zero-point energies. Vertical ones have none. An affinity is positive where the anion lies below the neutral.", "neutrals_whose_search_was_refined_in_PBE0-D3(BJ)_in_dft": ["BH3(NH3)", "BH3", "NH3"]}, "checks_against_measurements": ["On 58 measured vertical ionisation energies of main-group molecules (all closed-shell, and mostly halides, hydrides and organics), ωB97M-V is off by a mean of 0.14 eV (1.3%), which passes the limit of 3% that was set beforehand, as do its trends. It had no case like this one, so this counts as unchecked.", "On 34 measured adiabatic ionisation energies of main-group molecules (mostly small hydrides, halides and alkyls, and none of Ga, In, Sn or Zn), ωB97M-V is off by a mean of 0.16 eV (1.6%), which passes the limit of 3% that was set beforehand, as do its trends. It had no case like this one, so this counts as unchecked.", "On 16 measured thresholds of dissociative ionisation (of halomethanes, three hydrides and three carbonyls), ωB97M-V is off by a mean of 0.25 eV (2.1%), which passes the limit of 3% that was set beforehand, as do its trends. It had no case like this one, so this counts as unchecked.", "Vertical affinities and the other thresholds have no check of their own."], "check_of_the_search": "120 of these molecules, of up to 25 atoms, were drawn at random and calculated again from other starts, with twice the search. Of 63 main-group ones, 59 kept their ionisation energies and adiabatic affinity within 0.05 eV (about 0.5% of an ionisation energy), and in 1 a value changed by over 0.2 eV or only one search found the ion. Of 57 with a transition metal, 54 kept their ionisation energies and adiabatic affinity within 0.05 eV (about 0.5% of an ionisation energy), and in none a value changed by over 0.2 eV or only one search found the ion.", "check_in_a_second_code": "Psi4 1.11 repeated ωB97M-V's single points for 56 small molecules drawn at random, from its own first guess and with no search for the electronic state. Of 99 adiabatic ionisation energies and affinities, 88 agree within 0.02 eV (about 0.2% of an ionisation energy, or 1% of an affinity), and 9 differ by over 0.1 eV. In 8 of those Psi4's total energies are the higher, as they would be if it stopped in a higher state. The median difference is 0.3 meV. ", "ionisation": {"vertical_ionisation_energy": {"eV": {"ωB97M-V": 10.68, "PBE0-D3(BJ)": 10.48, "r²SCAN-D4": 10.38, "B2GP-PLYP-D3(BJ)": 10.64, "CCSD(T)": 10.78}, "agreement": "They agree on its sign, and span 0.40 eV (4% of ωB97M-V's).", "of_which_eV": {"spin–orbit": 0.0}}, "adiabatic_ionisation_energy": {"eV": {"ωB97M-V": 9.14, "PBE0-D3(BJ)": 8.98, "r²SCAN-D4": 8.94, "B2GP-PLYP-D3(BJ)": 9.12, "CCSD(T)": 9.24}, "agreement": "They agree on its sign, and span 0.30 eV (3% of ωB97M-V's).", "of_which_eV": {"zero-point": -0.07, "spin–orbit": 0.0}}, "the_ion's_relaxation_from_the_neutral's_structure_in_ωB97M-V_eV": -1.47, "the_orbital_that_is_emptied_in_ωB97M-V": {"percent_on": {"H 1s": 55, "B 2p": 39, "beyond the free atoms' filled and partly filled shells": 5}, "rms_radius_Å": 1.4, "without_that_electron_it_is_a": "doublet"}}, "attachment": {"notes": ["At the neutral's structure, BH3(NH3)⁻ isn't bound in these calculations, so no vertical affinity is given.", "No form of BH3(NH3)⁻ was found that holds its electron and lies less than 1 eV above BH3(NH3), in ωB97X-D3(BJ) and without zero-point energy.", "With its dipole of 5.3 D in ωB97M-V, the neutral may hold an electron very weakly at its own structure, farther out than these bases reach."]}, "breaking": {"a_threshold_is": "The least energy that an electron has to bring, for two parts at rest in their lowest forms. An ion can appear later than that, since no barrier or rate of breaking is calculated, and attachment happens only at the molecule's resonances, which aren't calculated either. A negative threshold means that the step gives out energy. To break a bond into neutrals or an ion pair, an electron usually has to excite the molecule first, which can take several eV more than the energy given. Only the breaks that are listed were calculated, and another, such as one within a ligand or the loss of H2 or HX, may need less.", "breaks": [{"parts": [{"species": "BH2(NH3)", "name": "amminedihydridoboron", "spins": {"BH2(NH3)": "doublet", "BH2(NH3)⁺": "singlet", "BH2(NH3)⁻": "singlet"}, "in_ωB97M-V_eV": {"adiabatic ionisation energy": 5.54, "adiabatic electron affinity, to BH2(NH3)⁻ (as loosely held pieces)": 1.67}, "notes": ["BH2(NH3)⁻ has 1 stretched or broken N–H bond (2.76 Å). Without the long bond, its pieces are BH4N (Hirshfeld charge -0.38) and H (Hirshfeld charge -0.62).", "In the search's def2-SVP, the lowest form with the neutral's bonds is a singlet 2.2 eV higher, which may not be a minimum."]}, {"species": "H", "name": "hydrogen atom", "spins": {"H": "doublet", "H⁺": "singlet", "H⁻": "singlet"}, "in_ωB97M-V_eV": {"adiabatic ionisation energy": 13.45, "adiabatic electron affinity": 0.76}}], "thresholds": [{"bond dissociation energy at 0 K": "BH3(NH3) → BH2(NH3) + H", "eV": {"ωB97M-V": 4.37, "PBE0-D3(BJ)": 4.15, "r²SCAN-D4": 4.11, "B2GP-PLYP-D3(BJ)": 4.26, "CCSD(T)": 4.33}, "agreement": "They agree on its sign, and span 0.26 eV (6% of ωB97M-V's).", "of_which_eV": {"zero-point": -0.31, "spin–orbit": 0.0}}, {"dissociative ionisation": "e⁻ + BH3(NH3) → BH2(NH3)⁺ + H + 2 e⁻", "eV": {"ωB97M-V": 9.92, "PBE0-D3(BJ)": 9.92, "r²SCAN-D4": 9.97, "B2GP-PLYP-D3(BJ)": 9.81, "CCSD(T)": 9.94}, "agreement": "They agree on its sign, and span 0.16 eV (2% of ωB97M-V's).", "of_which_eV": {"zero-point": -0.26, "spin–orbit": 0.0}, "dissociation_energy_of_BH3(NH3)⁺_into_these_in_ωB97M-V_eV": 0.77}, {"dissociative ionisation": "e⁻ + BH3(NH3) → BH2(NH3) + H⁺ + 2 e⁻", "eV": {"ωB97M-V": 17.82, "PBE0-D3(BJ)": 17.79, "r²SCAN-D4": 17.71, "B2GP-PLYP-D3(BJ)": 17.83, "CCSD(T)": 17.93}, "agreement": "They agree on its sign, and span 0.22 eV (1% of ωB97M-V's).", "of_which_eV": {"zero-point": -0.31, "spin–orbit": 0.0}, "dissociation_energy_of_BH3(NH3)⁺_into_these_in_ωB97M-V_eV": 8.68}, {"dissociative attachment": "e⁻ + BH3(NH3) → BH2(NH3)⁻ (as loosely held pieces) + H", "eV": {"ωB97M-V": 2.7, "PBE0-D3(BJ)": 2.78, "r²SCAN-D4": 2.73, "B2GP-PLYP-D3(BJ)": 2.8, "CCSD(T)": 2.78}, "agreement": "They agree on its sign, and span 0.10 eV (4% of ωB97M-V's).", "of_which_eV": {"zero-point": -0.57, "spin–orbit": 0.0}}, {"dissociative attachment": "e⁻ + BH3(NH3) → BH2(NH3) + H⁻", "eV": {"ωB97M-V": 3.61, "PBE0-D3(BJ)": 3.57, "r²SCAN-D4": 3.43, "B2GP-PLYP-D3(BJ)": 3.75, "CCSD(T)": 3.6}, "agreement": "They agree on its sign, and span 0.32 eV (9% of ωB97M-V's).", "of_which_eV": {"zero-point": -0.31, "spin–orbit": 0.0}}, {"ion pair": "e⁻ + BH3(NH3) → BH2(NH3)⁺ + H⁻ + e⁻", "eV": {"ωB97M-V": 9.15, "PBE0-D3(BJ)": 9.34, "r²SCAN-D4": 9.29, "B2GP-PLYP-D3(BJ)": 9.3, "CCSD(T)": 9.22}, "agreement": "They agree on its sign, and span 0.19 eV (2% of ωB97M-V's).", "of_which_eV": {"zero-point": -0.26, "spin–orbit": 0.0}}]}, {"parts": [{"species": "BH3", "name": "borane", "spins": {"BH3": "singlet", "BH3⁺": "doublet"}, "in_ωB97M-V_eV": {"adiabatic ionisation energy": 11.87}, "notes": ["No form of BH3⁻ was found that holds its electron and lies less than 1 eV above BH3, in ωB97X-D3(BJ) and without zero-point energy."]}, {"species": "NH3", "name": "ammonia", "spins": {"NH3": "singlet", "NH3⁺": "doublet"}, "in_ωB97M-V_eV": {"adiabatic ionisation energy": 10.12}, "notes": ["No form of NH3⁻ was found that holds its electron and lies less than 1 eV above NH3, in ωB97X-D3(BJ) and without zero-point energy."]}], "thresholds": [{"bond dissociation energy at 0 K": "BH3(NH3) → BH3 + NH3", "eV": {"ωB97M-V": 1.14, "PBE0-D3(BJ)": 1.28, "r²SCAN-D4": 1.24, "B2GP-PLYP-D3(BJ)": 1.09, "CCSD(T)": 1.13}, "agreement": "They agree on its sign, and span 0.19 eV (17% of ωB97M-V's).", "of_which_eV": {"zero-point": -0.25, "spin–orbit": 0.0}}, {"dissociative ionisation": "e⁻ + BH3(NH3) → BH3⁺ + NH3 + 2 e⁻", "eV": {"ωB97M-V": 13.01, "PBE0-D3(BJ)": 13.03, "r²SCAN-D4": 12.94, "B2GP-PLYP-D3(BJ)": 12.94, "CCSD(T)": 13.11}, "agreement": "They agree on its sign, and span 0.17 eV (1% of ωB97M-V's).", "of_which_eV": {"zero-point": -0.38, "spin–orbit": 0.0}, "dissociation_energy_of_BH3(NH3)⁺_into_these_in_ωB97M-V_eV": 3.87}, {"dissociative ionisation": "e⁻ + BH3(NH3) → BH3 + NH3⁺ + 2 e⁻", "eV": {"ωB97M-V": 11.26, "PBE0-D3(BJ)": 11.3, "r²SCAN-D4": 11.17, "B2GP-PLYP-D3(BJ)": 11.14, "CCSD(T)": 11.27}, "agreement": "They agree on its sign, and span 0.16 eV (1% of ωB97M-V's).", "of_which_eV": {"zero-point": -0.3, "spin–orbit": 0.0}, "dissociation_energy_of_BH3(NH3)⁺_into_these_in_ωB97M-V_eV": 2.12}]}], "notes": ["In ωB97M-V the lowest dissociative ionisation here is e⁻ + BH3(NH3) → BH2(NH3)⁺ + H + 2 e⁻, at 9.92 eV. It's the lowest in the other methods too.", "In ωB97M-V the lowest dissociative attachment here is e⁻ + BH3(NH3) → BH2(NH3)⁻ (as loosely held pieces) + H, at 2.70 eV. It's the lowest in the other methods too.", "Of the thresholds given, the lowest whose ion keeps its own bonds is e⁻ + BH3(NH3) → BH2(NH3) + H⁻, at 3.61 eV."]}, "structures": [{"species": "BH3(NH3)", "spin": "singlet", "in_ωB97X-D3(BJ)": {"parts": [{"part": "B", "count": 1, "Hirshfeld_charge_e": -0.09}, {"part": "H", "count": 3, "distances_Å": {"B–H": 1.213}, "Hirshfeld_charge_e": -0.11}, {"part": "NH3", "count": 1, "distances_Å": {"B–N": 1.658}, "Hirshfeld_charge_e": 0.41}], "angles_degrees": {"H–B–H": [114], "H–B–N": [105]}, "zero_point_energy_eV": 1.909, "harmonic_wavenumbers_cm⁻¹": "262 652 652 671 1072 1072 1197 1197 1201 1331 1672 1672 2437 2501 2501 3498 3605 3605", "atoms_Å": "B 0.000 0.000 0.000; H 0.165 -1.148 0.357; H -1.124 0.229 -0.396; H 0.412 0.819 0.795; N 0.968 0.176 -1.335; H 0.896 1.117 -1.709; H 1.940 0.002 -1.100; H 0.696 -0.476 -2.064"}}, {"species": "BH3(NH3)⁺", "spin": "doublet", "⟨S²⟩_in_ωB97M-V": 0.75, "starts_relaxed": {"by the learned potential": 20, "by DFT": 8}, "in_ωB97X-D3(BJ)": {"parts": [{"part": "B", "count": 1, "Hirshfeld_charge_e": 0.19, "Hirshfeld_spin": 0.47}, {"part": "H", "count": 2, "distances_Å": {"B–H": 1.274}, "Hirshfeld_charge_e": 0.11, "Hirshfeld_spin": 0.22}, {"part": "H", "count": 1, "distances_Å": {"B–H": 1.178}, "Hirshfeld_charge_e": -0.01, "Hirshfeld_spin": 0.02}, {"part": "NH3", "count": 1, "distances_Å": {"B–N": 1.558}, "Hirshfeld_charge_e": 0.6, "Hirshfeld_spin": 0.06}], "angles_degrees": {"H–B–H": [55, 120], "H–B–N": [114, 119]}, "zero_point_energy_eV": 1.841, "harmonic_wavenumbers_cm⁻¹": "164 644 667 819 879 975 1026 1048 1228 1479 1648 1657 2041 2207 2790 3421 3483 3516", "atoms_Å": "B 0.000 0.000 0.000; H 0.327 -0.846 0.894; H -1.137 0.187 -0.244; H 0.462 0.305 1.147; N 1.047 0.128 -1.147; H 1.008 1.064 -1.564; H 2.015 -0.041 -0.867; H 0.829 -0.526 -1.905"}}], "run_times": ["ωB97X-D3(BJ) relaxations of a neutral species, with its vibrations, and its single points in four functionals and with spin–orbit coupling, and its ions at that structure, its Hartree–Fock orbitals and its dipole in small fields, in PySCF, 5 runs (1 to 8 atoms): 6 to 117 s each on 4 vCPUs (AMD EPYC).", "CCSD(T) in a quadruple-zeta basis, in PySCF, 12 runs (1 to 8 atoms): 4 to 42 s each on 4 vCPUs (AMD EPYC).", "search over the ions' shapes, conformers and spins, with the learned potential OrbMol-v2, 4 runs (4 to 8 atoms): 15 to 40 s each on 4 vCPUs (AMD EPYC, Intel Xeon).", "ωB97X-D3(BJ) relaxations of a cation, with its vibrations, and its single points in four functionals and with spin–orbit coupling, in PySCF, 5 runs (1 to 8 atoms): 4 to 227 s each on 4 vCPUs (AMD EPYC).", "ωB97X-D3(BJ) relaxations of an anion, in PySCF, 3 runs (4 to 8 atoms): 20 to 106 s each on 4 vCPUs (AMD EPYC).", "search over shapes, conformers and spins, with the learned potential OrbMol-v2 (7 atoms): 25 s on 4 vCPUs (AMD EPYC).", "ωB97X-D3(BJ) relaxations of an anion, with its vibrations, and its single points in four functionals and with spin–orbit coupling, in PySCF, 2 runs (1 to 7 atoms): 4 to 209 s each on 4 vCPUs (AMD EPYC)."]}